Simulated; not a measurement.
{"formula": "TiCrCo", "space_group": "Amm2", "property": "Bader charges", "method": {"name": "r²SCAN, with Bader's analysis of the density", "program": "our DFT code", "known_error": "In our tests on over 100 crystals, our DFT code's and VASP's mean charges of an element differed by 0.01 e in the median, and by about 0.3 e at most, in perchlorates, where our DFT code's match a calculation with all the electrons."}, "notes": ["Sites are numbered by element in the order of the structure's list, and are given only where an element's atoms differ by 0.05 e or more.", "A Bader charge is not an oxidation state: in a salt it's usually smaller, and in an alloy it also counts how the atoms share the space.", "Our own script averages the atoms' charges, and gives any maximum of the density on a bond between two like atoms of a non-metal or metalloid to those atoms.", "Electrons between the atoms, as in an electride, count as an atom's unless the density has a maximum there.", "The remaining notes are on the crystal's structure and ground state.", "r²SCAN puts the magnetic metals Cr, Fe and Co too low in energy beside many of their compounds, so one that has been made can seem unstable, most of all where that element is among its competing phases.", "r²SCAN can give a metal moments that are too large, or that the real one lacks, and can choose the wrong order."], "caution": "The crystal's structure or ground state is in some doubt; see the notes after the results.", "values": {"mean_charges_e": {"Ti": 1.3, "Cr": -0.3, "Co": -1.0}, "charges_of_unlike_sites_e": {"Cr1": -0.2, "Cr2": -0.39, "Co1": -1.32, "Co2": -0.89, "Co3": -0.9}, "mean_basin_volumes_Å3": {"Ti": 10.4, "Cr": 13.5, "Co": 14.7}}, "structure": {"cell": {"a": 7.688, "b": 4.769, "c": 8.421}, "sites": [["Ti", "4c", 0.1894, 0, 0], ["Ti", "4c", 0.3132, 0, 0.3303], ["Cr", "4c", 0.2535, 0, 0.6669], ["Cr", "4d", 0, 0.2443, 0.2503], ["Co", "2a", 0, 0, 0.4912], ["Co", "2b", 0.5, 0, 0.8367], ["Co", "4e", 0.5, 0.2434, 0.0797]], "relaxed_in": "r²SCAN", "starting_structure": "a guess, made by putting other elements into another crystal's structure, and relaxing or resizing it with learned potentials"}, "ground_state": {"method": "r²SCAN", "program": "our DFT code", "energy_above_hull_meV_per_atom": 225, "magnetic_order": "ferrimagnetic", "kind_of_order_is_decided_in_this_method": false}, "notes_on_the_results": {"notes": ["The remaining notes are on the crystal's structure and ground state.", "The magnetic order is undecided, since the lowest states are too close to rank with confidence."]}, "run_times": {"this_property": ["Our DFT code, r²SCAN single point with Bader charges (12 atoms, 720 k-points, spin-polarised): 76 s on 16 vCPUs (AMD EPYC)."]}}